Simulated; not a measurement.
{"formula": "NbNi2Pt8", "space_group": "C2/m", "property": "Bader charges", "method": {"name": "r²SCAN, with Bader's analysis of the density", "program": "our DFT code", "known_error": "In our tests on over 100 crystals, our DFT code's and VASP's mean charges of an element differed by 0.01 e in the median, and by about 0.3 e at most, in perchlorates, where our DFT code's match a calculation with all the electrons."}, "notes": ["Sites are numbered by element in the order of the structure's list, and are given only where an element's atoms differ by 0.05 e or more.", "A Bader charge is not an oxidation state: in a salt it's usually smaller, and in an alloy it also counts how the atoms share the space.", "Our own script averages the atoms' charges, and gives any maximum of the density on a bond between two like atoms of a non-metal or metalloid to those atoms.", "Electrons between the atoms, as in an electride, count as an atom's unless the density has a maximum there.", "The values leave out spin–orbit coupling.", "The remaining notes are on the crystal's structure and ground state.", "r²SCAN can give a metal moments that are too large, or that the real one lacks, and can choose the wrong order."], "caution": "The crystal's structure or ground state is in some doubt; see the notes after the results.", "values": {"mean_charges_e": {"Nb": 1.75, "Ni": 0.48, "Pt": -0.34}, "charges_of_unlike_sites_e": {"Pt1": -0.34, "Pt2": -0.29, "Pt3": -0.38, "Pt4": -0.34}, "mean_basin_volumes_Å3": {"Nb": 11.2, "Ni": 10.3, "Pt": 16.3}}, "structure": {"cell": {"a": 13.951, "b": 3.921, "c": 6.189, "beta": 106.46}, "sites": [["Nb", "2a", 0, 0, 0], ["Ni", "4i", 0.2772, 0, 0.3661], ["Pt", "4i", 0.0997, 0, 0.4511], ["Pt", "4i", 0.1828, 0, 0.9192], ["Pt", "4i", 0.3621, 0, 0.812], ["Pt", "4i", 0.4526, 0, 0.2747]], "relaxed_in": "r²SCAN", "starting_structure": "a calculated one from the Alexandria database"}, "ground_state": {"method": "r²SCAN", "program": "our DFT code", "energy_above_hull_meV_per_atom": 47, "magnetic_order": "ferromagnetic", "kind_of_order_is_decided_in_this_method": false}, "notes_on_the_results": {"notes": ["The remaining notes are on the crystal's structure and ground state.", "The magnetic order is undecided, since the lowest states are too close to rank with confidence."]}, "run_times": {"this_property": ["Our DFT code, r²SCAN single point with Bader charges (11 atoms, 640 k-points, spin-polarised): 1.7 min on 16 vCPUs (AMD EPYC)."]}}